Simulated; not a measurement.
{"step": "MoH(Cp)* → MoH* + (Cp)*", "abbreviations": {"Cp": "cyclopentadienyl, C5H5"}, "face": "tetragonal MoSi₂(112)", "about": "Part of a network of reactions for the thermal atomic layer deposition of MoSi2 on itself. The slab was cut from the crystal at rev-vdW-DF2's lattice (a = 3.215, c = 7.867 Å), and is 8.3 Å thick, with its lowest 57% of atoms held and Si outermost. In rev-vdW-DF2 it had the lowest surface energy of 19 endings of 9 low-index faces that aren't polar, each in its smallest cell, at chemical potentials midway between those of the film's equilibria with its two neighbouring solids. In rev-vdW-DF2's tests of this slab with Cl, CO and an adatom, a finer k-mesh than the energies' moved an energy of adsorption by up to 0.02 eV (1.8%), a wider cell (where the site was the same) by 0.03 eV (2.3%), and more held layers by 0.09 eV (7.4%), where the percentages are of those energies' mean size. Its outer atoms shift off their symmetric places, in patterns that lie within 0.02 eV a cell of one another. The film is taken to be this form of the crystal, though it may grow in another, or be amorphous.", "method": "Plane-wave PAW DFT in our DFT code. rev-vdW-DF2 made the structures and vibrations, from starts that learned potentials proposed, and r²SCAN+rVV10, optB88-vdW and RPBE are single points on those structures. optB88-vdW is close kin to rev-vdW-DF2, so their agreement shows little, and RPBE has no dispersion, so it binds large fragments too weakly. A star marks what is adsorbed. Each fragment is alone in its cell on a clean face, where a film that grows is crowded and rough. Energies are electronic, with no zero-point energy unless they say so. The slab is Mo24Si60, with its lowest 48 atoms held, in a cell of 1.24 nm² by 25 Å, with a dipole correction. Its k-mesh is 2×2 shifted for structures and 3×3 for energies, which are extrapolated from a Gaussian smearing of 0.2 eV. Each energy had a search for lower electronic states. rev-vdW-DF2's also tested for a magnet, and the other methods have spin only where it found one. Wavenumbers are with the slab held still, so by the reduced mass the stretch of a bond to one of its atoms is too low, by up to about half where that atom is much the lighter. Reactants and products are each at their lowest found, and apart, from runs that aren't among those timed here. Atoms count as bonded within 1.22 times the sum of their covalent radii plus 0.1 Å, and hollows of different stacking aren't told apart.", "search": "The learned potential PET-MAD began 64 scans, and refined the lowest. Another learned potential climbed from 32 copies of the lowest tops. DFT tried 2 of the lowest paths, and a lower one may exist. Moves between sites and conformers are taken to be faster than the step. One calculator jumped between all these structures, which is the likely cause of any warning on its trajectory's energy.", "known_errors": ["Against 15 barriers of small molecules on Ru, Rh, Ir and NiAl, derived from measurements (three are those of functionals that match molecular beams, one of them RPBE), the mean absolute error was 0.41 eV (46% of the mean size) in rev-vdW-DF2, 0.50 (55%) in r²SCAN+rVV10, 0.35 (39%) in optB88-vdW and 0.16 (18%) in RPBE. On average rev-vdW-DF2 put the 7 from the gas 0.56 eV (77%) too low, the 5 splittings on the surface 0.29 eV (31%) too low and the 3 recombinations 0.28 eV (22%) too high. In rev-vdW-DF2, 29 differences between them of over 0.2 eV (0.87 on average) were 58% off, and 86% had the right sign. So rev-vdW-DF2 missed our pass mark (0.2 eV and 25%, with differences under 50% off and 85% right in sign). RPBE met it. Trends between faces are barely tested. No measured case had a halogen, a precursor or a large ligand, or was on Mo or a silicide.", "In all 26 whole reactions that were checked against tabulated enthalpies (of metal halides, carbonyls and RuO₄), all four methods put the way from the gaseous precursor to the film too far uphill, by a mean 1.6 to 1.9 eV a molecule (47% to 57% of the mean size). Their spread doesn't show this error, and how it's shared among the steps is unknown.", "A random 162 steps were searched again on PET-MAD alone, about three times as hard and from another seed. In rev-vdW-DF2 its top was over 0.1 eV lower (about 14% of a typical barrier) in 24, and that much higher in 11. Only 10 of the lower ones were converged saddles that lead to the products, and those were at most 0.5 eV lower.", "As a test of the program alone, VASP made r²SCAN+rVV10 single points on the same structures for 1099 steps of smaller fragments without spin. Its barriers differed from our DFT code's by a mean 0.004 eV (0.6% of their mean size), and by at most 0.03."], "outcome": "On the lowest proposed path DFT found no saddle, and its products relaxed straight back to the reactants. The path may rise further, so the barrier is a lower bound for it. The top is no stationary point: DFT relaxed it with its reacting coordinates held where PET-MAD's path was highest, and with springs on any other bond within the adsorbate that was about to part.", "top_above_the_reactants_eV": {"rev-vdW-DF2": 1.75, "r²SCAN+rVV10": 1.79, "optB88-vdW": 1.58, "RPBE": 1.46, "range": "0.33 eV, 20% of their mean size (0.21 eV without RPBE)"}, "reaction_energy_eV": {"rev-vdW-DF2": 1.59, "r²SCAN+rVV10": 1.61, "optB88-vdW": 1.44, "RPBE": 1.56, "range": "0.17 eV, 11% of their mean size (0.17 eV without RPBE)", "signs": "agree"}, "rates": {"about": "By transition-state theory, at kT/h over the highest in free energy of the top and the two sides, with no tunnelling, diffusion or count of equivalent paths. Where two fragments meet, a constant is per site, and is to be multiplied by both coverages. The adsorbate's atoms vibrate harmonically on a rigid slab, with imaginary modes and those under 50 cm⁻¹ raised to that, which understates the entropy of what is loosely bound.", "°C": [200, 300, 400], "forward": {"rev-vdW-DF2_zero_point_change_to_the_top_eV": -0.06, "rev-vdW-DF2_prefactor_over_the_top_at_300_°C_per_s": "8.8e+12", "log10_rate_constant_per_s": {"rev-vdW-DF2": [-5.1, -1.9, 0.3], "r²SCAN+rVV10": [-5.5, -2.3, 0.0], "optB88-vdW": [-3.3, -0.4, 1.5], "RPBE": [-4.2, -1.3, 0.7], "range": [2.2, 1.9, 1.5], "range_without_RPBE": [2.2, 1.9, 1.5]}}, "backward": {"rev-vdW-DF2_zero_point_change_to_the_top_eV": -0.02, "rev-vdW-DF2_prefactor_over_the_top_at_300_°C_per_s": "1.1e+14", "log10_rate_constant_per_s": {"rev-vdW-DF2": [12.4, 12.8, 13.0], "r²SCAN+rVV10": [12.3, 12.6, 12.9], "optB88-vdW": [12.7, 13.0, 13.1], "RPBE": [13.0, 13.1, 13.1], "range": [0.7, 0.5, 0.2], "range_without_RPBE": [0.4, 0.4, 0.2]}}}, "in_rev-vdW-DF2": {"apart": {"MoH(Cp)*": "Mo to 2 Mo and 5 Si; H to 1 Mo", "MoH*": "Mo to 2 Mo and 5 Si; H to 1 Si", "(Cp)*": "C to 1 Si (×3)"}, "along_the_path": {"before": {"eV_against_the_top_on_the_structures_mesh": -0.42, "parting_Mo1–C8_Å": 2.47, "bonded": "Mo to 2 Mo and 5 Si; C to 1 Si; H to 1 Si"}, "top": {"eV_against_the_top_on_the_structures_mesh": 0.0, "parting_Mo1–C8_Å": 4.0, "bonded": "Mo to 2 Mo and 5 Si; C to 1 Si; H to 1 Si"}}, "at_the_top": {"bonds_to_the_slab_Å": {"Mo1–Si(s)": [2.41, 2.47, 2.5, 2.51, 2.52], "Mo1–Mo(s)": [3.14, 3.29], "C4–Si(s)": [1.96], "H12–Si(s)": [1.74]}, "own_bonds_Å": {"C2–C4": 1.49, "C4–C6": 1.48, "C6–C8": 1.37, "C2–C10": 1.36, "C8–C10": 1.45, "Mo1–H12": 1.91}, "bader_charge_e": -0.97, "bader_charges_e": {"Mo1": 0.15, "C2": -0.06, "C4": -0.57, "C6": -0.06, "C8": -0.06, "C10": -0.04}, "work_function_eV": {"clean": 4.58, "with_it": 4.43}, "d_band_centre_of_the_bonded_atoms_when_clean_eV": -0.28, "largest_move_of_a_slab_atom_Å": 0.3, "wavenumbers_cm-1": "32 42 69 104 174 186 192 218 283 531 552 628 691 733 789 805 813 890 901 905 946 978 1017 1069 1097 1184 1271 1322 1366 1439 1534 2942 3099 3111 3127 3132", "structure_Å": "Mo1 0.00 0.00 0.71; C2 2.32 4.07 2.55; H3 3.21 4.61 2.21; C4 0.94 4.38 2.10; H5 0.64 5.44 2.20; C6 0.09 3.41 2.83; H7 -0.99 3.37 2.76; C8 0.90 2.62 3.60; H9 0.57 1.81 4.25; C10 2.28 3.02 3.41; H11 3.14 2.54 3.89; H12 0.50 -1.58 1.65; Si(s) -0.01 0.13 -1.76; Mo(s) 2.44 -0.66 -1.15; Mo(s) -0.80 2.58 -1.16; Si(s) -1.62 -1.51 -0.49; Si(s) 1.51 1.72 -0.34; Si(s) 0.78 -2.18 0.05; Si(s) -2.25 0.90 0.06; Si(s) 0.89 4.20 0.14"}}, "notes": ["In RPBE the top lies below the reactants or the products, so the barrier is only the rise to the higher of those."], "notes_on_the_results": {"doubts": ["(Cp)* moves an atom of the slab by 1.29 Å, so it doesn't simply lie on the face as that was cut."]}, "run_times": ["a search for a fragment's poses with the learned potential PET-MAD (96 atoms): 702 s on 16 vCPUs (AMD EPYC).", "a search for a step's saddles with the learned potential PET-MAD (96 atoms): 2,082 s on 16 vCPUs (AMD EPYC).", "rev-vdW-DF2 search for a saddle and its ends in our DFT code, with the learned potential PET-MAD choosing the steps (96 atoms): 1,781 s on 16 vCPUs (Intel Xeon).", "rev-vdW-DF2 relaxation of a slab in our DFT code (84 atoms): 23 s on 16 vCPUs (AMD EPYC).", "rev-vdW-DF2 single point on a slab in our DFT code, with a search for lower electronic states, 3 runs (84 to 96 atoms): 16 to 228 s each on 16 vCPUs (AMD EPYC).", "r²SCAN+rVV10 single point on a slab in our DFT code, with a search for lower electronic states, 2 runs (84 to 96 atoms): 92 to 220 s each on 16 vCPUs (AMD EPYC, Intel Xeon).", "optB88-vdW single point on a slab in our DFT code, with a search for lower electronic states, 2 runs (84 to 96 atoms): 29 to 43 s each on 16 vCPUs (AMD EPYC).", "RPBE single point on a slab in our DFT code, with a search for lower electronic states, 2 runs (84 to 96 atoms): 41 to 119 s each on 16 vCPUs (AMD EPYC, Intel Xeon).", "searches for saddles and their ends with a learned potential, and not DFT (96 atoms): 10 s on one shared H100.", "rev-vdW-DF2 force constants of an adsorbate by finite differences in our DFT code, 2 runs (96 atoms): 625 to 787 s each on 16 vCPUs (AMD EPYC, Intel Xeon)."]}